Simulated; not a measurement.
{"conductor": "Pt (fcc)", "space_group": "Fm-3m (225)", "shape": "a free-standing (111) film", "atoms_in_the_bare_cut's_repeat": "Pt3", "cover_on_the_upper_face": "O", "nominal_thickness_nm_at_PBEsol's_lattice": 0.68, "series": ["The (111) films of Pt (fcc), with O on the upper face", "Covers on the 0.68 nm (111) film of Pt (fcc)"], "about": "The ballistic conductance counts the channels that are open along the current, with the atoms at rest. It's the most that this perfect periodic structure could pass, with ideal contacts, and isn't a resistivity: a real line conducts far less once it's longer than a mean free path, and roughness can scatter its surface's states most.", "method": "Plane-wave PAW DFT in VASP, in PBEsol, r²SCAN, RPBE and PBEsol+SOC, at 450 eV, with the datasets O and Pt, about 13 Å of vacuum and no dipole correction. The structure is PBEsol's, and in r²SCAN and RPBE it's scaled evenly to that method's own bulk volume, without being relaxed again. PBEsol+SOC adds spin–orbit coupling to PBEsol's converged potential, without further self-consistency. The self-consistent run, which gives the work function, has a Gaussian smearing of 0.06 eV, and k-points that span 60 Å or more. In its fixed potential we took the bands and their slopes at 1394 k-points in PBEsol, on a mesh that is 3 times as fine near the Fermi level. Our own script then continued each level linearly across its cell of that mesh, found the chemical potential at 300 K, and averaged the number of open channels over the electrons' energies. The bulk's values are calculated likewise, along the same direction. The nominal thickness is that of a layer that holds the conductor's atoms at the bulk's mean volume for an atom. The adsorption energy is over the bare film and half of a molecule of O2, at 0 K and with no zero-point energy, so a negative one binds. 1 fΩ m² is 10⁻¹⁵ Ω m², and one quantum is 77.5 µS.", "structure_found_by": "It's a flat cut through the crystal. It keeps PBEsol's bulk lattice along its plane, in the shortest repeat. PBEsol relaxed all its atoms, both as cut and from a shaken start with no symmetry. The shaken one ended no lower, to within 4 meV, so PBEsol then relaxed the other. Longer repeats and other packings weren't searched, so it needn't be the lowest form, and a real film might reconstruct or break up. One O atom in each 2 of those repeats was then set on the upper face at 6 places in turn, and the whole film was shaken and relaxed in PBEsol. Those ended up to 0.36 eV apart, and PBEsol relaxed the lowest, in any symmetry that it nearly had and that cost it no energy. Other coverages, other orders and starts beneath the face weren't tried. The cover has one atom in every 2 repeats of the bare film, or 7.5 per nm². It's perfectly ordered, so it changes the bands but scatters nothing. Its atoms lie 2.8 Å apart, in rows that are 4.8 Å apart and run at 60° to [10-1] and 30° to [1-21]. PBEsol's relaxation has 0.1 eV of smearing, and k-points that span 40 Å or more. With those it also tried a start with parallel moments and one with mixed signs. No moment of 0.1 μB stayed that lowers the cell by 3 meV, so the final runs start with no spin.", "tests": "Our sums gave free electrons' exact conductance within 1% in one, two and three dimensions, but they can miscount at a node or a small gap, usually upwards, unless the mesh there is very fine. Several metals' bulk conductances are within about 1% of those that a second code, our DFT code, gave by another method, and CoSi's and CuAl2's within 3%. A finer mesh moved most tested bulks' by at most about 1%. In seven films, of Cu, Ru, Mo, NiAl, MoP, CoSi and NbAs, a cutoff of 600 eV, 5 Å more vacuum, denser k-points or a finer mesh for the bands moved r²SCAN's conductance by at most 1.1%, its excess energy by 0.4% and its work function by 0.03 eV (0.7%). ", "lab_check": "The conductance hasn't been checked against measurements. The work functions missed our check, on 24 clean faces of ten elements, in films of 1.5 nm or more, against Derry, Kern and Worth's recommended values (as arXiv:1902.07811 quotes them). On average r²SCAN's were 0.28 eV (5.9%) off, PBEsol's 0.20 eV (4.2%) and RPBE's 0.41 eV (8.7%), mostly too low, where our mark was 5%. Their changes between faces were 38 to 43% off, against a mark of 35%, though about 89% had the right sign.", "results": {"PBEsol": {"ballistic_conductance_along": {"[10-1]": {"in_quanta_of_2e2_over_h_per_nm_of_width": 8.52, "per_area_of_the_cross_section_per_fOhm_m2": 0.973, "the_bulk's_per_fOhm_m2": 2.14, "over_the_bulk's": 0.455, "over_the_bare_film's": 0.509, "quanta_with_the_chemical_potential_shifted_by_eV": {"-0.2": 10.7, "-0.1": 8.59, "+0.1": 9.79, "+0.2": 9.5}, "conductivity_over_the_bulk's_if_all_states_had_one_lifetime": 0.274}, "[1-21]": {"in_quanta_of_2e2_over_h_per_nm_of_width": 8.8, "per_area_of_the_cross_section_per_fOhm_m2": 1.01, "the_bulk's_per_fOhm_m2": 2.17, "over_the_bulk's": 0.464, "over_the_bare_film's": 0.556, "quanta_with_the_chemical_potential_shifted_by_eV": {"-0.2": 10.4, "-0.1": 8.71, "+0.1": 9.9, "+0.2": 9.64}, "conductivity_over_the_bulk's_if_all_states_had_one_lifetime": 0.325}}, "density_of_states_at_the_chemical_potential_per_eV_and_atom_of_the_conductor": 1.3, "the_bulk's_density_of_states": 2.0, "mean_of_the_two_faces'_work_functions_eV": 5.97, "adsorption_energy_eV_per_atom": -1.28}, "r²SCAN": {"lengths_scaled_by": 1.0068, "ballistic_conductance_along": {"[10-1]": {"in_quanta_of_2e2_over_h_per_nm_of_width": 8.35, "per_area_of_the_cross_section_per_fOhm_m2": 0.947, "the_bulk's_per_fOhm_m2": 2.03, "over_the_bulk's": 0.466, "over_the_bare_film's": 0.525, "quanta_with_the_chemical_potential_shifted_by_eV": {"-0.2": 9.59, "-0.1": 8.2, "+0.1": 9.3, "+0.2": 9.13}, "conductivity_over_the_bulk's_if_all_states_had_one_lifetime": 0.293}, "[1-21]": {"in_quanta_of_2e2_over_h_per_nm_of_width": 8.61, "per_area_of_the_cross_section_per_fOhm_m2": 0.976, "the_bulk's_per_fOhm_m2": 2.06, "over_the_bulk's": 0.474, "over_the_bare_film's": 0.571, "quanta_with_the_chemical_potential_shifted_by_eV": {"-0.2": 9.49, "-0.1": 8.52, "+0.1": 9.39, "+0.2": 9.44}, "conductivity_over_the_bulk's_if_all_states_had_one_lifetime": 0.345}}, "density_of_states_at_the_chemical_potential_per_eV_and_atom_of_the_conductor": 1.15, "the_bulk's_density_of_states": 1.97, "mean_of_the_two_faces'_work_functions_eV": 6.02, "adsorption_energy_eV_per_atom": -1.2}, "RPBE": {"lengths_scaled_by": 1.0189, "ballistic_conductance_along": {"[10-1]": {"in_quanta_of_2e2_over_h_per_nm_of_width": 8.38, "per_area_of_the_cross_section_per_fOhm_m2": 0.94, "the_bulk's_per_fOhm_m2": 2.01, "over_the_bulk's": 0.467, "over_the_bare_film's": 0.519, "quanta_with_the_chemical_potential_shifted_by_eV": {"-0.2": 10.7, "-0.1": 8.42, "+0.1": 9.36, "+0.2": 8.77}, "conductivity_over_the_bulk's_if_all_states_had_one_lifetime": 0.281}, "[1-21]": {"in_quanta_of_2e2_over_h_per_nm_of_width": 8.64, "per_area_of_the_cross_section_per_fOhm_m2": 0.969, "the_bulk's_per_fOhm_m2": 2.04, "over_the_bulk's": 0.475, "over_the_bare_film's": 0.565, "quanta_with_the_chemical_potential_shifted_by_eV": {"-0.2": 10.4, "-0.1": 8.6, "+0.1": 9.54, "+0.2": 9.08}, "conductivity_over_the_bulk's_if_all_states_had_one_lifetime": 0.33}}, "density_of_states_at_the_chemical_potential_per_eV_and_atom_of_the_conductor": 1.39, "the_bulk's_density_of_states": 2.21, "mean_of_the_two_faces'_work_functions_eV": 5.77, "adsorption_energy_eV_per_atom": -0.8}, "PBEsol+SOC": {"ballistic_conductance_along": {"[10-1]": {"in_quanta_of_2e2_over_h_per_nm_of_width": 8.29, "per_area_of_the_cross_section_per_fOhm_m2": 0.947, "the_bulk's_per_fOhm_m2": 1.76, "over_the_bulk's": 0.537, "over_the_bare_film's": 0.592, "quanta_with_the_chemical_potential_shifted_by_eV": {"-0.2": 8.57, "-0.1": 7.95, "+0.1": 8.88, "+0.2": 8.24}, "conductivity_over_the_bulk's_if_all_states_had_one_lifetime": 0.36}, "[1-21]": {"in_quanta_of_2e2_over_h_per_nm_of_width": 8.89, "per_area_of_the_cross_section_per_fOhm_m2": 1.02, "the_bulk's_per_fOhm_m2": 1.77, "over_the_bulk's": 0.572, "over_the_bare_film's": 0.652, "quanta_with_the_chemical_potential_shifted_by_eV": {"-0.2": 9.18, "-0.1": 8.61, "+0.1": 9.44, "+0.2": 8.86}, "conductivity_over_the_bulk's_if_all_states_had_one_lifetime": 0.439}}, "density_of_states_at_the_chemical_potential_per_eV_and_atom_of_the_conductor": 1.17, "the_bulk's_density_of_states": 1.74}}, "agreement_on_the_conductance_per_area": {"[10-1]": {"range_across_methods_as_percent_of_their_mean": 4, "it_is": "below the bulk's in every method"}, "[1-21]": {"range_across_methods_as_percent_of_their_mean": 5, "it_is": "below the bulk's in every method"}}, "inside_the_film": {"about": "In PBEsol. The shares of the conductance along [10-1] weigh each state by its projections on the atoms' spheres, which favour d orbitals.", "layers": 3, "spacings_of_the_top_layers_in_the_bulk_and_here_A": [[2.262, 2.268], [2.262, 2.287]], "the_cover": {"atoms_per_nm2": 7.5, "height_over_the_conductor's_highest_atom_A": 1.14, "bonds_within_1.25_times_its_shortest_A": {"Pt": [2.01, 2.02, 2.02]}, "percent_of_the_conductance": 2.5}, "percent_of_the_conductance_by_layer_from_the_top": [["Pt2", 21.9], ["Pt2", 41.7], ["Pt2", 33.8]]}, "structure_in_PBEsol": {"repeat_A": [[4.1548, 2.3988, 0.0], [-1.3849, 2.3988, 0.0]], "currents'_directions": {"[10-1]": [1.0, 0.0, 0.0], "[1-21]": [0.0, -1.0, 0.0]}, "atoms_A": [["Pt", 2.803, 1.789, 7.465], ["Pt", 1.386, 0.971, 9.688], ["Pt", -0.06, 0.136, 12.067], ["Pt", 4.15, 4.165, 7.46], ["Pt", 2.776, 3.372, 9.812], ["Pt", 1.415, 2.586, 11.968], ["O", 1.429, -0.603, 13.206]]}, "run_times": ["PBEsol relaxation of a bulk crystal, in VASP, 2 runs (1 atoms): 8 to 11 s each on 16 vCPUs (AMD EPYC).", "PBEsol bands of a bulk crystal, in VASP (1 atoms): 111 s on 16 vCPUs (AMD EPYC).", "r²SCAN relaxation of a bulk crystal, in VASP, 2 runs (1 atoms): 14 to 28 s each on 16 vCPUs (AMD EPYC).", "r²SCAN bands of a bulk crystal, in VASP (1 atoms): 319 s on 16 vCPUs (AMD EPYC).", "RPBE relaxation of a bulk crystal, in VASP, 2 runs (1 atoms): 6 to 22 s each on 16 vCPUs (AMD EPYC).", "RPBE bands of a bulk crystal, in VASP (1 atoms): 39 s on 16 vCPUs (AMD EPYC).", "PBEsol bands with spin–orbit coupling of a bulk crystal, in VASP (1 atoms): 564 s on 16 vCPUs (AMD EPYC).", "PBEsol relaxation of a film, in VASP, 11 runs (3 to 7 atoms): 10 to 841 s each on 16 vCPUs (AMD EPYC, Intel Xeon).", "PBEsol single point of a film, in VASP, 5 runs (3 to 7 atoms): 21 to 280 s each on 16 vCPUs (AMD EPYC, Intel Xeon).", "PBEsol bands of a film, in VASP, 2 runs (3 to 7 atoms): 413 to 1,642 s each on 16 vCPUs (AMD EPYC).", "PBEsol single point of a bulk crystal, in VASP (1 atoms): 41 s on 16 vCPUs (AMD EPYC).", "r²SCAN bands of a film, in VASP, 2 runs (3 to 7 atoms): 404 to 2,506 s each on 16 vCPUs (AMD EPYC).", "r²SCAN single point of a bulk crystal, in VASP (1 atoms): 48 s on 16 vCPUs (AMD EPYC).", "RPBE bands of a film, in VASP, 2 runs (3 to 7 atoms): 185 to 2,057 s each on 16 vCPUs (AMD EPYC).", "RPBE single point of a bulk crystal, in VASP (1 atoms): 27 s on 16 vCPUs (Intel Xeon).", "PBEsol bands with spin–orbit coupling of a film, in VASP, 2 runs (3 to 7 atoms): 829 to 6,901 s each on 16 vCPUs (Intel Xeon).", "PBEsol relaxation of a film, in VASP, which ended unfinished, 2 runs (7 atoms): 1,016 to 1,520 s each on 16 vCPUs (Intel Xeon).", "PBEsol relaxation of a molecule, in VASP, 2 runs (2 atoms): 14 to 30 s each on 16 vCPUs (AMD EPYC).", "PBEsol single point of a molecule, in VASP (2 atoms): 14 s on 16 vCPUs (AMD EPYC).", "r²SCAN single point of a film, in VASP (3 atoms): 95 s on 16 vCPUs (Intel Xeon).", "r²SCAN relaxation of a molecule, in VASP, 2 runs (2 atoms): 24 to 63 s each on 16 vCPUs (AMD EPYC).", "r²SCAN single point of a molecule, in VASP (2 atoms): 34 s on 16 vCPUs (AMD EPYC).", "RPBE single point of a film, in VASP (3 atoms): 23 s on 16 vCPUs (Intel Xeon).", "RPBE relaxation of a molecule, in VASP, 2 runs (2 atoms): 17 to 28 s each on 16 vCPUs (AMD EPYC).", "RPBE single point of a molecule, in VASP (2 atoms): 13 s on 16 vCPUs (AMD EPYC)."]}